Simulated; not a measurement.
{"formula": "Rb3RuF6", "space_group": "P-1", "property": "magnetic ground state among collinear orders", "method": {"name": "r²SCAN", "program": "our DFT code", "known_error": "On insulators without a U in our tests, it told rightly whether a magnet has a net moment or is an antiferromagnet in 124 of 135, missed measured ordered moments by 0.4 μB on average, and gave an order to 9 of 22 that really have none. Its competing phases and elements may have used any of our builds. Put on one zero, their energies agreed within 0.13 meV per atom in nine of ten, but about one magnetic run in fifty ended in another state."}, "notes": ["The moments are spins alone, and a site's is that within a sphere whose radius is about 0.4 of its atom's shortest bond. That holds only a third to three quarters of a 4d or 5d ion's spin.", "A label such as F1 counts that element's sites, in the structure's order."], "caution": "Some of these results are doubtful; see the notes after them.", "values": {"magnetic_order": "ferromagnetic", "kind_of_order_is_decided_in_this_method": false, "net_moment_μB_per_formula_unit": 1.0, "magnetisation_T": 0.062, "site_moments_μB": {"Ru": 0.64, "F1": 0.03, "F3": 0.03}, "list_of_orders": [{"order": "spins opposed in all of the Ru–Ru pairs at 6.16 Å, all at 6.29 Å and all at 6.55 Å", "energy_meV_per_magnetic_atom": -0.1}, {"order": "spins opposed in all of the Ru–Ru pairs at 6.16 Å, none at 6.29 Å and all at 6.55 Å", "energy_meV_per_magnetic_atom": -0.1}, {"order": "spins opposed in all of the Ru–Ru pairs at 6.16 Å, none at 6.29 Å and none at 6.55 Å", "energy_meV_per_magnetic_atom": -0.1}, {"order": "spins opposed in all of the Ru–Ru pairs at 6.16 Å, all at 6.29 Å and none at 6.55 Å", "energy_meV_per_magnetic_atom": -0.1}, {"order": "parallel spins", "energy_meV_per_magnetic_atom": 0}]}, "structure": {"cell": {"a": 6.163, "b": 6.289, "c": 6.592, "alpha": 61.04, "beta": 62.5, "gamma": 62.08}, "sites": [["Rb", "1a", 0, 0, 0], ["Rb", "2i", 0.2574, 0.234, 0.2695], ["Ru", "1h", 0.5, 0.5, 0.5], ["F", "2i", 0.2082, 0.3645, 0.6466], ["F", "2i", 0.2745, 0.7676, 0.6695], ["F", "2i", 0.3825, 0.7402, 0.2081]], "relaxed_in": "r²SCAN", "starting_structure": "a calculated one from the Alexandria database"}, "ground_state": {"method": "r²SCAN", "program": "our DFT code", "energy_above_hull_meV_per_atom": 14}, "notes_on_the_results": {"notes": ["By their coarse meshes of k-points, the list's energies can be several meV off.", "The lowest orders that were compared lie within 1 meV per magnetic atom of each other, so in this method the crystal would order only below about 10 K, if at all, unless other pairs of spins couple more strongly.", "Only estimates put some other structures of this formula higher, so one may still be lower. They rest partly on a stored DFT result in VASP's r²SCAN+rVV10, shifted by a fit to the scale of our DFT code's r²SCAN, and partly on a structure that a learned potential relaxed, and DFT didn't.", "The magnetic order is undecided, since the lowest states are too close to rank with confidence. One of them has opposed spins and no net moment, and the values are for another.", "No state is clearly lower than this one, of those found from nine collinear starts. The list's distances and energies, per Ru, are from rougher runs with fewer k-points, on the structure relaxed from parallel spins. With the full k-points, and relaxed only where that promised a gain, the best other state lies 0.1 meV per Ru lower. That is so slight that parallel spins are shown by convention. The gap depends on the order: in r²SCAN and on the same k-points, another state, with opposed spins and no net moment, has a gap that is 0.06 eV wider. The list leaves out further states, from 0.0 up.", "Without a U, the gap in r²SCAN of a compound with moments on an open d shell can be several times too narrow.", "The ground state leaves out spin–orbit coupling, which is strong on Ru, and can change or remove the moments, and with them the order and any gap."]}}